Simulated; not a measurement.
{"formula": "Mg3WO6", "space_group": "R-3", "property": "band gap", "method": {"name": "HSE06, without phonons or spin–orbit coupling, but for the values that name the coupling", "program": "dft", "known_error": "In our tests on 35 oxides of early transition metals to which it gave over 4 eV, HSE06's gap was always wider than the measured one, mostly an edge of absorption, by 1.0 eV on average."}, "notes": ["HSE06's band edges were sought on its k-mesh, at points where the ground state's bands lie at or near their edges, and where its own levels pointed to a narrower gap. So a place that symmetry doesn't fix is usually taken from those bands, and is only rough.", "The change that spin–orbit coupling makes to the gap is from HSE06 made self-consistent with it.", "Coordinates of k are in the reciprocal axes of the conventional cell."], "structure": {"cell": {"a": 8.62, "c": 10.154}, "sites": [["Mg", "18f", 0.0423, 0.2698, 0.2075], ["W", "3a", 0, 0, 0], ["W", "3b", 0, 0, 0.5], ["O", "18f", 0.0211, 0.1862, 0.8859], ["O", "18f", 0.0248, 0.1978, 0.3974]], "relaxed_in": "r²SCAN", "starting_structure": "a calculated one from the Alexandria database"}, "values": {"band_gap_eV": 4.83, "gap_type": "indirect", "valence_top_at": "zone-boundary point k = (0, 1, 0.5)", "conduction_bottom_at": "zone-boundary point k = (0.5, 0.5, 0)", "least_direct_gap_eV": 4.91, "least_direct_gap_at": "near k = (0, 0, 1.1)", "band_gap_with_spin_orbit_eV": 4.74, "least_direct_gap_with_spin_orbit_eV": 4.86}, "ground_state": {"method": "r²SCAN", "program": "dft", "energy_above_hull_meV_per_atom": 33, "band_gap_eV": 3.76, "band_gap_with_spin_orbit_eV": 3.66, "magnetic_order": "none"}, "run_times": {"this_property": ["HSE06 single point with band energies, 2 runs (20 atoms, 3×3×3 k-mesh): 34 s (bands at 5 k-points) and 38 s (bands at 3 k-points) on 16 vCPUs.", "HSE06+SOC single point with band energies (20 atoms, 3×3×3 k-mesh, bands at 3 k-points): 86 s on 32 vCPUs (AMD EPYC).", "Together these used 65 vCPU-minutes."]}}